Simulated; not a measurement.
{"formula": "Cs2UIBr5", "space_group": "I4mm", "property": "magnetic ground state among collinear orders", "method": {"name": "r²SCAN+U (U = 1 eV on uranium)", "program": "dft", "known_error": "On oxides and halides of Ce and uranium we have tested it on only two measured magnets, which are too few to give its error."}, "notes": ["The moments are spins alone, and a site's is that within a sphere whose radius is about 0.4 of its atom's shortest bond.", "The values with spin–orbit coupling rest on a further run, with no atom moved and the spins started along c. All the others leave it out. A small change in an actinide's spin doesn't show that the coupling matters little.", "The moments on uranium are the spins alone, without the orbital moment, which opposes the spin and is usually as large or larger. The real moments on uranium, and their order, may be quite different, or they may vanish.", "In our tests on UO₂, CeO₂ and CeF₃, the gap in r²SCAN+U was about 1 to 3 eV too narrow (against the measured gaps in Chen and Kaltsoyannis, J. Phys. Chem. C 126, 11426, 2022; Lukens et al., Chemical Science, 2023; and Itoh et al., Journal of Luminescence, 2009).", "With spin–orbit coupling a gap in r²SCAN+U is usually too narrow, so it needn't be nearer the real one than the gap without."], "caution": "Some of these results are doubtful; see the notes after them.", "structure": {"cell": {"a": 8.027, "c": 11.514}, "sites": [["Cs", "4b", 0, 0.5, 0], ["U", "2a", 0, 0, 0.2485], ["I", "2a", 0, 0, 0.5126], ["Br", "2a", 0, 0, 0.0059], ["Br", "8c", 0.2448, 0.2448, 0.2527]], "relaxed_in": "r²SCAN+U (U = 1 eV on uranium)", "starting_structure": "a calculated one from the Alexandria database"}, "values": {"magnetic_order": "ferromagnetic", "kind_of_order_is_decided_in_this_method": false, "net_moment_μB_per_formula_unit": 2.0, "magnetisation_T": 0.063, "site_moments_μB": {"U": 1.97}, "with_spin_orbit": {"sizes_of_spin_moments_μB": {"U": 1.84}, "net_spin_moment_μB_per_formula_unit": 1.9}, "without_it_on_the_same_k_points": {"sizes_of_spin_moments_μB": {"U": 1.97}, "net_spin_moment_μB_per_formula_unit": 2.0}, "list_of_orders": [{"order": "spins opposed in none of the U–U pairs at 8.02 Å, all at 8.04 Å and all at 8.06 Å", "energy_meV_per_magnetic_atom": -0.2}, {"order": "spins opposed in none of the U–U pairs at 8.02 Å, none at 8.04 Å and all at 8.06 Å", "energy_meV_per_magnetic_atom": -0.2}, {"order": "spins opposed in all of the U–U pairs at 8.02 Å, none at 8.04 Å and half at 8.06 Å", "energy_meV_per_magnetic_atom": -0.2}, {"order": "spins opposed in all of the U–U pairs at 8.02 Å, all at 8.04 Å and half at 8.06 Å", "energy_meV_per_magnetic_atom": -0.1}, {"order": "parallel spins", "energy_meV_per_magnetic_atom": 0}]}, "ground_state": {"method": "r²SCAN+U", "program": "dft", "energy_above_hull_meV_per_atom": 4}, "notes_on_the_results": {"notes": ["By their coarse meshes of k-points, the list's energies can be several meV off.", "The magnetic order is undecided, since the lowest states are too close to rank with confidence. One of them has opposed spins and no net moment, and the values are for another. The spins lie 8.0 Å or more apart and hardly couple, so they would be paramagnetic at all but the lowest temperatures.", "No state is clearly lower than this one, of those found from seven collinear starts. The list's distances and energies, per U, are from rougher runs with fewer k-points, on the structure relaxed from parallel spins. With the full k-points, and relaxed only where that promised a gain, the best other state lies 0.2 meV per U lower. That is so slight that parallel spins are shown by convention. The gap depends on the order: in r²SCAN+U and on the same k-points, another state, with opposed spins and no net moment, has a gap that is 0.06 eV wider. The list leaves out further states, from +0.1 up.", "An order of the f orbitals strains the crystal by up to 0.4% and shifts atoms by up to 0.04 Å, which is averaged out in the structure that is given.", "The electrons with a U may settle in several states, and this is the lowest that a search found in this cell. The orbitals with a U have less symmetry than the starting structure, and the atoms were free to follow. A run that starts from free atoms' orbitals, with high parallel spins, ends instead in a metal. That lies 47 meV per atom above the lowest state that a search of the orbitals finds, with both on a starting guess that a learned potential had relaxed and DFT hadn't."]}}